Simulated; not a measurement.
{"formula": "C10H16N4O5", "space_group": "C2/c", "property": "relaxed structure and formation energy", "method": {"name": "r²SCAN+rVV10", "program": "dft", "known_error": "On molecular and organic crystals with hydrogen in our tests, none with a Hubbard U, it put 14 formation energies 0.1 eV per atom below their measured enthalpies, and made volumes 5% too small, on average. Its competing phases and elements may have used any of our builds. Put on one zero, their energies agreed within 0.13 meV per atom in nine of ten, but about one magnetic run in fifty ended in another state."}, "notes": ["The hull is built from a list of measured and predicted phases of these elements, in the same method. Most of those were relaxed by a learned potential and then loosely by DFT, which in a few left the potential's cell as it was.", "The formation energy leaves out zero-point energy, which matters with so much hydrogen, and in our tests those of compounds rich in N–H bonds lay 0.06 to 0.19 eV per atom below their measured enthalpies.", "The cohesive energy is relative to free atoms, and not to free molecules.", "An organic compound can lie far above the hull and still keep, since its bonds change only over high barriers.", "The groups are judged by their atoms' distances, and leave out bonds to metals.", "A label such as C1 counts that element's sites, in the structure's order.", "The formation energy is relative to graphite, H₂ molecules, O₂ molecules and N₂ molecules.", "Our list of phases has no other structure of this formula, so none was compared.", "In a crystal of molecules, the gap in r²SCAN+rVV10 was typically 35 to 45% narrower than by G₀W₀ in our tests."], "values": {"formation_energy_eV_per_atom": -0.429, "energy_above_hull_meV_per_atom": 143, "cohesive_energy_eV_per_atom": 4.66, "band_gap_eV": 3.93, "gap_is_direct": false, "least_direct_gap_eV": 3.97, "density_g_per_cm3": 1.46, "volume_Å3_per_atom": 8.85, "magnetic_order": "none", "covalent_groups_of_non_metals_per_formula_unit": {"C4H7N2": 2, "C2O4": 1, "H2O": 1}, "dimensions_of_bonding": 0, "is_polar": false, "nearest_neighbours_Å": {"H–O": 0.98, "H–N": 1.04, "C–H": 1.08, "C–O": 1.25, "C–C": 1.37}, "neighbours": {"C1": "3 H at 1.09 Å and 1 C at 1.48 Å", "C2": "1 H at 1.08 Å, 1 C at 1.37 Å and 1 N at 1.37 Å (C–C–N 107°)", "C3": "2 C at 1.37 and 1.48 Å and 1 N at 1.38 Å", "C4": "1 H at 1.08 Å and 2 N at 1.33 Å (N–C–N 108°)", "C5": "2 O at 1.25 and 1.26 Å (126° apart) and 1 C at 1.57 Å", "H1, H2, H4, H5 and H6": "1 C at 1.08 to 1.09 Å", "H3": "1 O at 0.98 Å, facing 1 O at 1.78 Å (O–H···O 175°)", "H7 and H8": "1 N at 1.04 Å, facing 1 O at 1.70 to 1.74 Å (N–H···O 157 to 162°)", "O1": "2 H at 0.98 Å (107° apart)", "O2 and O3": "1 C at 1.25 to 1.26 Å", "N1 and N2": "1 H at 1.04 Å and 2 C at 1.33 to 1.38 Å (C–N–C 109 to 110°)"}, "lowest_mixture_of_other_formulas": [{"formula": "NH4CH2O2N", "space_group": "Ibam", "share_of_atoms": 0.314, "formation_energy_eV_per_atom": -0.731, "structure_is_from": "the Materials Project"}, {"formula": "(NH4)2CO3·H2O", "space_group": "Pnma", "share_of_atoms": 0.243, "formation_energy_eV_per_atom": -0.855, "structure_is_from": "OQMD"}, {"formula": "C", "share_of_atoms": 0.243}, {"formula": "NH3·H2O", "space_group": "Pbca", "share_of_atoms": 0.2, "formation_energy_eV_per_atom": -0.675}], "energy_above_that_mixture_meV_per_atom": 143}, "structure": {"cell": {"a": 8.981, "b": 13.484, "c": 10.41, "beta": 100.66}, "sites": [["C", "8f", 0.0973, 0.0823, 0.1186], ["C", "8f", 0.1329, 0.1773, 0.9098], ["C", "8f", 0.1621, 0.1034, 1.0006], ["C", "8f", 0.1889, 0.4172, 0.145], ["C", "8f", 0.2099, 0.2986, 0.5168], ["H", "8f", -0.0071, 0.1243, 0.1155], ["H", "8f", 0.0537, 0.238, 0.9017], ["H", "8f", 0.0601, 0.3815, 0.7036], ["H", "8f", 0.0717, 0.0034, 0.1254], ["H", "8f", 0.1077, 0.4486, 0.1978], ["H", "8f", 0.1762, 0.1033, 0.2073], ["H", "8f", 0.1863, 0.4792, 0.4915], ["H", "8f", 0.2282, 0.2059, 0.7386], ["O", "4e", 0, 0.5756, 0.25], ["O", "8f", 0.1831, 0.3046, 0.6314], ["O", "8f", 0.1794, 0.3625, 0.4291], ["N", "8f", 0.2269, 0.1628, 0.8212], ["N", "8f", 0.2258, 0.4541, 0.0363]], "relaxed_in": "r²SCAN+rVV10", "before_relaxation": {"source": "a measured one from the Crystallography Open Database", "space_group": "C2/c", "cell": {"a": 9.194, "b": 13.573, "c": 10.505, "beta": 99.25}, "sites": [["C", "8f", 0.0977, 0.0855, 0.1167], ["C", "8f", 0.1348, 0.1764, 0.9074], ["C", "8f", 0.1618, 0.1048, 0.998], ["C", "8f", 0.1926, 0.4182, 0.1476], ["C", "8f", 0.2109, 0.2982, 0.5182], ["H", "8f", 0.0066, 0.1235, 0.1138], ["H", "8f", 0.0649, 0.2282, 0.9057], ["H", "8f", 0.0699, 0.3888, 0.717], ["H", "8f", 0.0758, 0.0151, 0.122], ["H", "8f", 0.1208, 0.4454, 0.1931], ["H", "8f", 0.1684, 0.1051, 0.1925], ["H", "8f", 0.1896, 0.4946, 0.4971], ["H", "8f", 0.2311, 0.1973, 0.75], ["O", "4e", 0, 0.5769, 0.25], ["O", "8f", 0.1821, 0.3024, 0.6308], ["O", "8f", 0.1842, 0.3629, 0.4332], ["N", "8f", 0.2268, 0.1607, 0.8184], ["N", "8f", 0.229, 0.4533, 0.039]]}}, "measured": ["Measured at 120 K: a = 9.194 Å, b = 13.573 Å, c = 10.505 Å and β = 99.25° (Crystal Structure Report Archive 490, 2008; COD 1520151). The relaxed volume is 4.2% smaller. In the measured cell, the relaxed fractional coordinates put every atom but H within 0.06 Å of its measured place, and every H within 0.22 Å. A measured place of H is often rough, above all where it was found with X-rays, which hardly see H and put it too near the atom that it is bonded to."], "notes_on_the_results": {"notes": ["DFT reaches this structure both by itself and after a learned potential has taken the relaxation's first steps. No distortion of lower symmetry was looked for, except any that an order of spins or orbitals brings, so the crystal may be unstable against one.", "The strongest bonds, judged by their lengths, form separate C₄H₇N₂, C₂O₄ and H₂O groups, and the shortest contact between those is H–O at 1.70 Å. Between atoms other than H it is O–N at 2.71 Å.", "No moments survive from a start with parallel spins.", "The band gap is indirect, from the zone-boundary point k = (0.5, 0.5, 0) to Γ. The least direct gap lies at the zone-boundary point k = (0.5, 0.5, −0.5). Here k is in the reciprocal axes of the conventional cell."]}, "run_times": {"relaxation_and_ground_state": ["The learned potential PET-MAD, first guess at the structure, which DFT may not use (70 atoms): 49 s on 4 vCPUs (AMD EPYC).", "r²SCAN+rVV10 single point, 2 runs (70 atoms, 18 k-points, spin-polarised): 10 to 33 s each on 16 vCPUs.", "r²SCAN+rVV10 relaxation, 5 runs (70 atoms): from 7 s (18 k-points, 2 steps) to 66 s (18 k-points, 16 steps) on 16 vCPUs, summing to 2.2 min.", "r²SCAN+rVV10 single point with band energies, 2 runs (70 atoms, 18 k-points): 15 s (bands at 33 k-points) and 19 s (bands at 52 k-points) on 16 vCPUs (AMD EPYC).", "Together these used 58 vCPU-minutes."]}}